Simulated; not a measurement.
{"formula": "NiHCl4", "space_group": "P-1", "property": "magnetic ground state among collinear orders", "method": {"name": "r²SCAN+U+rVV10 (U = 2.4 eV on Ni)", "program": "dft", "known_error": "On oxides and halides with a U in our tests, it told rightly whether a magnet has a net moment or is an antiferromagnet in 158 of 184, missed measured ordered moments by 0.3 μB on average, and gave an order to 10 of 11 that really have none. Its competing phases and elements may have used any of our builds. Put on one zero, their energies agreed within 0.13 meV per atom in nine of ten, but about one magnetic run in fifty ended in another state."}, "notes": ["The moments are spins alone, and a site's is that within a sphere whose radius is about 0.4 of its atom's shortest bond.", "A label such as Cl2 counts that element's sites, in the structure's order.", "In our tests on five chlorides and bromides, the gap in r²SCAN with a U was up to 1.5 eV too narrow."], "caution": "Some of these results are doubtful; see the notes after them.", "structure": {"cell": {"a": 6.272, "b": 6.183, "c": 7.192, "alpha": 108.72, "beta": 100.01, "gamma": 94.22}, "sites": [["Ni", "2i", 0.2341, 0.4381, 0.4052], ["H", "2i", 0.2009, 0.9316, 0.1852], ["Cl", "2i", -0.0019, 0.5848, 0.152], ["Cl", "2i", 0.0889, 0.7724, 0.5747], ["Cl", "2i", 0.2977, 0.0922, 0.1364], ["Cl", "2i", 0.4681, 0.3636, 0.6573]], "relaxed_in": "r²SCAN+U+rVV10 (U = 2.4 eV on Ni)", "starting_structure": "a calculated one from the Alexandria database"}, "values": {"magnetic_order": "antiferromagnetic", "kind_of_order_is_decided_in_this_method": true, "net_moment_μB_per_formula_unit": 0.0, "site_moments_μB": {"Ni": [1.66, -1.66], "Cl2": [0.09, -0.09], "Cl4": [0.1, -0.1]}, "list_of_orders": [{"order": "the ground state's order (spins opposed in none of the Ni–Ni pairs at 3.30 Å, none at 3.48 Å and all at 6.37 Å)", "energy_meV_per_magnetic_atom": -1.5}, {"order": "parallel spins", "energy_meV_per_magnetic_atom": 0}, {"order": "spins opposed in all of the Ni–Ni pairs at 3.30 Å, none at 3.48 Å and all at 6.37 Å", "energy_meV_per_magnetic_atom": 1.6}, {"order": "spins opposed in none of the Ni–Ni pairs at 3.30 Å, all at 3.48 Å and all at 6.37 Å", "energy_meV_per_magnetic_atom": 1.8}]}, "ground_state": {"method": "r²SCAN+U+rVV10", "program": "dft", "energy_above_hull_meV_per_atom": 78}, "notes_on_the_results": {"notes": ["By their coarse meshes of k-points, the list's energies can be several meV off.", "The crystal's relaxation moved far from the starting structure.", "Spins are parallel out to 6.27 Å, and opposed in all of the Ni–Ni pairs at 6.36 Å and in all at 6.59 Å. The spins form (001) layers 1.3 to 5.4 Å apart, two up and two down.", "This is the lowest state found from 32 collinear starts. The list's distances and energies, per Ni, are from rougher runs with fewer k-points, on one structure close to the final one. With the two compared states relaxed and with the full k-points, this state lies 1.5 meV per Ni below parallel spins. The list leaves out further states, from +3.4 up."]}}